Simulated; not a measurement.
{"formula": "CuMnCrO4", "space_group": "Imma", "property": "relaxed structure and formation energy", "method": {"name": "r²SCAN", "program": "dft", "known_error": "On oxides and halides in our tests, it missed measured formation enthalpies by 0.07 eV per atom and volumes by 1% on average. Its competing phases and elements may have used any of our builds. Put on one zero, their energies agreed within 0.13 meV per atom in nine of ten, but about one magnetic run in fifty ended in another state."}, "notes": ["A learned potential took the relaxation's first steps, and DFT finished it. No distortion of lower symmetry was looked for, except any that an order of spins or orbitals brings, so the crystal may be unstable against one.", "The hull is built from a list of measured and predicted phases of these elements, in the same method. Most of those were relaxed by a learned potential and then loosely by DFT, which in a few left the potential's cell as it was.", "In our tests the cohesive energies of 22 transition metals missed by 0.4 eV per atom on average, and a compound carries its elements' errors in proportion.", "A label such as O1 counts that element's sites, in the structure's order.", "Our list of phases has no other structure of this formula, so none was compared.", "r²SCAN binds monovalent Cu in oxides too weakly against divalent Cu and the metal, by about 0.1 eV for each Cu atom in our test against measurement. So it makes Cu₂O unstable against CuO and Cu, though the real one is stable.", "Its gap is called direct or indirect in the zone of the magnetic cell, which is twice as large as the crystal's primitive cell and folds its bands.", "r²SCAN can choose the wrong magnetic order, or give one to a crystal that really has none."], "caution": "Some of these results are doubtful; see the notes after them.", "values": {"formation_energy_eV_per_atom": -1.868, "energy_above_hull_meV_per_atom": 0, "cohesive_energy_eV_per_atom": 5.01, "band_gap_eV": 0.45, "gap_is_direct": false, "least_direct_gap_eV": 0.59, "density_g_per_cm3": 5.51, "volume_Å3_per_atom": 10.09, "magnetic_order": "antiferromagnetic", "kind_of_order_is_decided_in_this_method": true, "net_moment_μB_per_formula_unit": 0.0, "dimensions_of_bonding": 3, "is_polar": false, "nearest_neighbours_Å": {"Mn–O": 1.92, "Cr–O": 1.98, "Cu–O": 1.98}, "neighbours": {"Cu": "4 O (2 at 1.98 and 2 at 1.99 Å) [CuO₄ tetrahedron, angles 106 to 112°]", "Mn": "6 O (2 at 1.92 and 4 at 1.95 Å) [MnO₆ octahedron, angles 83 to 97°]", "Cr": "6 O (4 at 1.98 and 2 at 1.99 Å) [CrO₆ octahedron, angles 82 to 98°]", "O1": "1 Mn at 1.92 Å, 2 Cr at 1.98 Å and 1 Cu at 1.99 Å", "O2": "2 Mn at 1.95 Å, 1 Cu at 1.98 Å and 1 Cr at 1.99 Å"}, "shortest_distances_of_other_pairs_Å": {"Mn–Mn": 2.91, "Mn–Cr": 2.92, "Cr–Cr": 2.93, "Cu–Cr": 3.42, "Cu–Mn": 3.43, "Cu–Cu": 3.56}, "lowest_mixture_of_other_formulas": [{"formula": "CuCrO2", "space_group": "R-3m", "share_of_atoms": 0.571, "formation_energy_eV_per_atom": -1.762, "structure_is_from": "the Materials Project"}, {"formula": "MnO2", "space_group": "P4_2/mnm", "share_of_atoms": 0.429, "formation_energy_eV_per_atom": -2.008, "structure_is_from": "the Materials Project"}], "energy_above_that_mixture_meV_per_atom": 0}, "structure": {"cell": {"a": 5.866, "b": 5.826, "c": 8.266}, "sites": [["Cu", "4e", 0, 0.25, 0.6233], ["Mn", "4a", 0, 0, 0], ["Cr", "4c", 0.25, 0.25, 0.25], ["O", "8h", 0, 0.0227, 0.2312], ["O", "8i", 0.22, 0.25, 0.0096]], "relaxed_in": "r²SCAN", "before_relaxation": {"source": "a calculated one from the Alexandria database", "space_group": "Imma", "cell": {"a": 5.982, "b": 6.025, "c": 8.402}, "sites": [["Cu", "4e", 0, 0.25, 0.6255], ["Mn", "4a", 0, 0, 0], ["Cr", "4c", 0.25, 0.25, 0.25], ["O", "8h", 0, 0.0251, 0.2353], ["O", "8i", 0.2266, 0.25, 0.0097]]}}, "notes_on_the_results": {"notes": ["In r²SCAN+U the crystal comes out ferrimagnetic instead.", "Through its 4 O, Cu shares corners with 6 Mn and 6 Cr. Through its 6 O, Mn shares edges with 2 Mn and 4 Cr, and corners with 6 Cu. Through its 6 O, Cr shares edges with 4 Mn and 2 Cr, and corners with 6 Cu.", "The formation energy is relative to fcc Cu, antiferromagnetic δ-Mn (lower in r²SCAN than its usual form), antiferromagnetic bcc Cr and O₂ molecules.", "In its magnetic order, a distortion shifts atoms by up to 0.02 Å, which is averaged out in the structure that is given.", "Without a U, the gap in r²SCAN of a compound with moments on an open d shell can be several times too narrow."]}, "run_times": {"relaxation_and_ground_state": ["The learned potential PET-OMat, first guess at the structure, which DFT may not use (14 atoms): 7 s on 4 vCPUs (AMD EPYC).", "r²SCAN single point, 12 runs: from 11 s (14 atoms, 72 k-points, spin-polarised, light settings) to 66 s (28 atoms, 36 k-points, spin-polarised, light settings) on 4 vCPUs (Intel Xeon), summing to 5.8 min.", "r²SCAN single point, 6 runs (spin-polarised): from 7 s (14 atoms, 300 k-points) to 30 s (28 atoms, 54 k-points, light settings) on 16 vCPUs, summing to 87 s.", "r²SCAN relaxation, 3 runs (spin-polarised): from 10 s (14 atoms, 5×5×5 k-mesh, 6 steps) to 36 s (28 atoms, 72 k-points, 5 steps) on 16 vCPUs (Intel Xeon), summing to 64 s.", "r²SCAN single point with band energies, 3 runs (28 atoms, 150 k-points, spin-polarised): from 41 s (bands at 20 k-points) to 76 s (bands at 108 k-points) on 16 vCPUs (Intel Xeon), summing to 3.0 min.", "Together these used 1.9 vCPU-hours."]}}